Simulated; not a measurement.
{"formula": "ScPtSi2", "space_group": "Pnma", "property": "optical response and colour of a metal", "method": {"name": "r²SCAN", "program": "dft", "known_error": "In our tests on 21 metals, its reflectance near 633 nm missed the measured one by 4 percentage points in the median, but by 19 to 28 in copper, TiN and AuAl₂, and in an earlier test by 38 in VN."}, "notes": ["The spectrum is that of independent particles, without local fields or spin–orbit coupling. The free electrons' damping isn't calculated, but taken as 0.1 eV. The transitions between bands are smeared by 0.1 eV, and their lifetimes, which would smooth peaks and dips, are left out.", "A reflectance is a flat surface's at normal incidence, and the colour is that of its mirror reflection in daylight. They and ε are means over polarisations. The film is free-standing and has that mean ε, and the sunlight is AM1.5G. The sphere is far smaller than the wavelength, and a value for a range is a mean over photon energy. The dip is the lowest clear local minimum from 390 to 750 nm, and its place is only rough.", "The lowest plasmon is taken as the first energy at which ε₁ rises through zero with an ε₂ under 2, or under 5 if that zero is sharp. The strongest peak of energy loss can lie far higher. Over 8 eV ε₁ often grazes zero, so the plasmon can be many eV wide, and another zero could have counted. Its energy hasn't been tested against measurement."], "values": {"unscreened_plasma_energy_of_free_electrons_eV": 3.5, "least_unscreened_plasma_energy_over_polarisations_eV": 2.53, "polarisation_of_plasmon_and_onset": "along b", "lowest_plasmon_eV": 18.46, "interband_onset_eV": null, "reflectance_percent": {"450 nm": 42, "550 nm": 48, "633 nm": 47, "650 nm": 46}, "permittivity_at_633_nm": {"ε1": 6.2, "ε2": 17}, "dip_in_reflectance": {"wavelength_nm": 460, "reflectance_percent": 42}, "interband_ε2": {"0.5 eV": 42, "0.75 eV": 26, "1 eV": 21, "1.25 eV": 19, "1.5 eV": 17, "2 eV": 17, "3 eV": 14, "5 eV": 9.3}, "colour_CIELAB": {"L*": 74, "a*": -1, "b*": 5, "C*": 5}, "sunlight_absorbed_by_an_opaque_piece_percent": 49, "daylight_through_a_10_nm_film_percent": 27, "width_of_hyperbolic_range_eV": 0.0, "absorption_of_a_small_sphere_in_water_um2_per_um3": {"400 to 700 nm": 14, "700 to 1350 nm": 6.6}, "mean_interband_ε2_from_800_to_2500_nm": 24}, "structure": {"cell": {"a": 6.355, "b": 4.094, "c": 10.438}, "sites": [["Sc", "4c", 0.1622, 0.25, 0.1954], ["Pt", "4c", 0.1631, 0.25, 0.8833], ["Si", "4c", 0.038, 0.25, 0.6628], ["Si", "4c", 0.3145, 0.25, 0.503]], "relaxed_in": "r²SCAN", "starting_structure": "a calculated one from the Alexandria database"}, "ground_state": {"method": "r²SCAN", "program": "dft", "energy_above_hull_meV_per_atom": 50, "magnetic_order": "none"}, "notes_on_the_results": {"notes": ["The free electrons' plasma energy is 3.50 eV (2.5 along a, 4.8 along b and 2.8 along c). The plasmon is given for light polarised along b, where the crystal conducts best. That polarisation's ε₁ first rises through zero at 1.47 eV, but with an ε₂ of 14 that is too damped to count as a plasmon. The lowest zero that is sharp, or has little loss, is the plasmon at 18.46 eV.", "For light polarised along b, the ε₂ of the transitions between bands is already over 1 at 0.3 eV, the lowest energy that is looked at, so no onset is given. A clear window, in which it stays under 1 just above the plasmon, is looked for only where the plasmon lies under 5 eV.", "At 633 nm, depending on the polarisation, it reflects 42% along a, 50% along b and 49% along c, a contrast of 8 points.", "The absorption of a small sphere of it in water has no strong, clear peak between 0.5 and 5 eV, but rises to 55 μm² per μm³ by 5 eV. The sphere's plasmon needs ε₁ near −3.5 and a small ε₂.", "From 0.62 eV to 1.47 eV, ε₁ is negative for one polarisation and positive for another, and that is the widest of several such stretches. But to count as hyperbolic it has to be larger in size than ε₂ in both, and no such range is 0.05 eV wide. Within that stretch it comes nearest at 0.92 eV, where ε is −4.9 + 23i along a, −14 + 23i along b and 14 + 21i along c."]}, "run_times": {"this_property": ["r²SCAN single point with independent-particle optics (16 atoms, 210 k-points, 105-point k-mesh for the optics, 197 bands, k·p interpolation between the k-points): 2.7 min on 4 vCPUs (Intel Xeon)."]}}